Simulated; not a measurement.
{"formula": "CuZnS2", "space_group": "R3m", "property": "relaxed structure and formation energy", "method": {"name": "r²SCAN", "program": "dft", "known_error": "On compounds other than oxides and halides in our tests, it missed measured formation enthalpies by 0.06 eV per atom and volumes by 1.6% on average. Its competing phases and elements may have used any of our builds. Put on one zero, their energies agreed within 0.13 meV per atom in nine of ten, but about one magnetic run in fifty ended in another state."}, "notes": ["A learned potential took the relaxation's first steps, and DFT finished it. No distortion of lower symmetry was looked for, except any that an order of spins or orbitals brings, so the crystal may be unstable against one.", "The hull is built from a list of measured and predicted phases of these elements, in the same method. Most of those were relaxed by a learned potential and then loosely by DFT, which in a few left the potential's cell as it was.", "In our tests the cohesive energies of 22 transition metals missed by 0.4 eV per atom on average, and a compound carries its elements' errors in proportion.", "The states at the Fermi level are averaged over about 0.1 eV.", "A label such as S1 counts that element's sites, in the structure's order.", "The formation energy is relative to fcc Cu, hcp Zn and orthorhombic S₈.", "Our list of phases has no other structure of this formula, so none was compared."], "structure": {"cell": {"a": 3.719, "c": 18.411}, "sites": [["Cu", "3a", 0, 0, 0], ["Zn", "3a", 0, 0, 0.4973], ["S", "3a", 0, 0, 0.3711], ["S", "3a", 0, 0, 0.8754]], "relaxed_in": "r²SCAN", "before_relaxation": {"source": "a calculated one from the Alexandria database", "space_group": "R3m", "cell": {"a": 3.754, "c": 18.607}, "sites": [["Cu", "3a", 0, 0, 0], ["Zn", "3a", 0, 0, 0.4974], ["S", "3a", 0, 0, 0.371], ["S", "3a", 0, 0, 0.8757]]}}, "values": {"formation_energy_eV_per_atom": -0.591, "energy_above_hull_meV_per_atom": 47, "cohesive_energy_eV_per_atom": 3.41, "band_gap_eV": 0.0, "states_at_fermi_level_per_eV_per_atom": 0.46, "unenhanced_sommerfeld_coefficient_mJ_per_K2_per_mol_of_atoms": 1.09, "density_g_per_cm3": 4.36, "volume_Å3_per_atom": 18.37, "magnetic_order": "none", "dimensions_of_bonding": 3, "is_polar": true, "nearest_neighbours_Å": {"Cu–S": 2.26, "Zn–S": 2.3}, "neighbours": {"Cu": "4 S (3 at 2.26 and 1 at 2.29 Å) [CuS₄ tetrahedron]", "Zn": "4 S (3 at 2.30 and 1 at 2.32 Å) [ZnS₄ tetrahedron]", "S1": "3 Cu at 2.26 Å and 1 Zn at 2.32 Å", "S2": "1 Cu at 2.29 Å and 3 Zn at 2.30 Å"}, "shortest_distances_of_other_pairs_Å": {"Cu–Zn": 3.7, "Cu–Cu": 3.72, "Zn–Zn": 3.72}, "lowest_mixture_of_other_formulas": [{"formula": "ZnS", "space_group": "F-43m", "share_of_atoms": 0.5, "formation_energy_eV_per_atom": -0.982, "structure_is_from": "the Materials Project"}, {"formula": "CuS", "space_group": "R-3m", "share_of_atoms": 0.5, "formation_energy_eV_per_atom": -0.293, "structure_is_from": "our own calculations"}], "energy_above_that_mixture_meV_per_atom": 47}, "notes_on_the_results": {"notes": ["Through its 4 S, Cu shares corners with 6 Cu (Cu–S–Cu 111°) and 6 Zn. Through its 4 S, Zn shares corners with 6 Cu and 6 Zn (Zn–S–Zn 108°).", "The CuS in the mixture lies 8 meV per atom below a measured form, which is in space group P6_3/mmc (COD 9009723).", "The relaxed crystal is itself among the listed phases, one from Alexandria.", "No lower state came from starting with parallel or opposed spins."]}, "run_times": {"relaxation_and_ground_state": ["The learned potential PET-MAD, first guess at the structure, which DFT may not use (4 atoms): 13 s on 4 vCPUs (AMD EPYC).", "r²SCAN single point, 8 runs: from 6 s (4 atoms, 108 k-points, spin-polarised) to 19 s (8 atoms, 250 k-points, spin-polarised, light settings) on 4 vCPUs (AMD EPYC), summing to 72 s.", "r²SCAN single point (8 atoms, 256 k-points, spin-polarised, light settings): 7 s on 16 vCPUs (AMD EPYC).", "r²SCAN relaxation (4 atoms, 500 k-points, 5 steps): 8 s on 4 vCPUs (AMD EPYC).", "r²SCAN relaxation (4 atoms, 2,916 k-points, 5 steps): 12 s on 16 vCPUs (AMD EPYC).", "r²SCAN single point with band energies (4 atoms, 784 k-points, bands at 300 k-points): 15 s on 4 vCPUs (AMD EPYC).", "Together these used 12 vCPU-minutes."]}}